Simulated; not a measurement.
{"formula": "In2SnAs3", "space_group": "Imm2", "property": "Mössbauer parameters", "of": {"nucleus": "119Sn"}, "method": {"name": "r²SCAN+rVV10", "program": "dft", "known_error": "In our tests its isomer shifts missed 27 measured ones by 0.12 mm/s on average, and its splittings were typically a quarter off, and too large for tin(II)."}, "notes": ["The parameters are for atoms at rest. Velocities are for the γ ray of 23.87 keV. The splitting has the sign of eQVzz, for the excited level's tabulated quadrupole moment Q of −132 mb (Stone, IAEA, INDC(NDS)-0833, 2021).", "The isomer shift is against CaSnO₃ or SnO₂, from the density at the nucleus by a straight line that is fitted to the measured shifts of 27 sites. How well it ranks similar crystals hasn't been tested.", "Spin–orbit coupling is left out, which can move the gradients at and beside In and Sn. In our tests it moved some heavy elements' by next to nothing, and Bi's in Bi₂Se₃ by over half."], "structure": {"cell": {"a": 4.795, "b": 12.655, "c": 5.628}, "sites": [["In", "4d", 0, 0.3348, 0], ["Sn", "2a", 0, 0, 0.0156], ["As", "2b", 0, 0.5, 0.7109], ["As", "4d", 0, 0.1647, 0.7245]], "relaxed_in": "r²SCAN+rVV10", "starting_structure": "a calculated one from the Alexandria database"}, "values": {"sites": {"Sn": {"isomer_shift_mm_per_s": 2.23, "quadrupole_splitting_mm_per_s": 0.42, "Vzz_1e21_V_per_m2": -5.04, "asymmetry": 0.02, "Vzz_axis": "along c"}}}, "ground_state": {"method": "r²SCAN+rVV10", "program": "dft", "energy_above_hull_meV_per_atom": 96, "magnetic_order": "none"}, "notes_on_the_results": {"notes": ["At Sn, a coarser mesh of k-points changes the quadrupole splitting by 0.02 mm/s.", "By Löwdin's projections, Sn's valence shell holds 1.44 s and 2.20 p electrons, of which the p orbital along the axis of Vzz holds 0.79 electrons, and the two across it 0.71 each on average. These counts move charge from anions to cations, so they compare only between sites with like neighbours, and to about 0.03 electron. In our tests an imbalance of under 0.2 electron followed the gradient poorly. In a few test crystals an s electron was worth about +3.6 mm/s of shift, and a p electron −0.4."]}, "run_times": {"this_property": ["r²SCAN+rVV10 single point with electric field gradients, 2 runs (6 atoms): 20 s (1,125 k-points) and 30 s (2,592 k-points) on 16 vCPUs (AMD EPYC).", "r²SCAN+rVV10 single point (6 atoms, 576 k-points): 41 s on 4 vCPUs (AMD EPYC).", "Together these used 16 vCPU-minutes."]}}